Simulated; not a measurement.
{"formula": "Li3BiS3", "space_group": "R-3", "property": "spin–orbit splittings at the band edges", "method": {"name": "r²SCAN with spin–orbit coupling", "program": "dft", "known_error": "In our tests on 11 semiconductors with no atom heavier than tellurium, r²SCAN's split-off energies were typically 5% under the measured ones (in Carrier and Wei, arXiv:cond-mat/0403409), while its gaps are usually too narrow, and its spin splittings have had only one test against measurement (Sakano et al., arXiv:1205.3005)."}, "notes": ["The bands, and so the gap, were made self-consistent with spin–orbit coupling, with no atom moved.", "The crystal has an inversion, which with time reversal keeps every level twofold, so no band's spins are split.", "Coordinates of k are in the reciprocal axes of the conventional cell.", "The remaining notes are on the crystal's structure and ground state.", "Without spin–orbit coupling, the gap in r²SCAN of a compound of Pb, Bi or Po can be far wider than the real one, as it is in PbTe and Bi₂Te₃.", "With spin–orbit coupling a gap in r²SCAN is usually too narrow, so it needn't be nearer the real one than the gap without."], "structure": {"cell": {"a": 7.091, "c": 19.706}, "sites": [["Li", "18f", 0.012, 0.3057, 0.1205], ["Bi", "6c", 0, 0, 0.3284], ["S", "18f", 0.0097, 0.3682, 0.913]], "relaxed_in": "r²SCAN", "starting_structure": "a calculated one from the Materials Project"}, "values": {"r²SCAN_gap_without_the_coupling_eV": 2.8, "r²SCAN_gap_with_the_coupling_eV": 1.89, "valence_top_at": "zone-boundary point k = (0, 0, 1.5)", "conduction_bottom_at": "near k = (0, 0, 0.5)", "valence_spin_splitting_meV": 0, "valence_spin_splitting_coefficient_α_eV_Å": 0, "conduction_spin_splitting_meV": 0, "conduction_spin_splitting_coefficient_α_eV_Å": 0}, "ground_state": {"method": "r²SCAN", "program": "dft", "energy_above_hull_meV_per_atom": 31, "magnetic_order": "none"}, "notes_on_the_results": {"notes": ["Without the coupling, neither edge is a threefold level that lies clear of the other bands, so no split-off energy is given."]}, "run_times": {"this_property": ["r²SCAN+SOC single point with band energies (14 atoms, 50 k-points, with a search for the band edges over many further k-points): 4 s on 16 vCPUs (AMD EPYC)."]}}